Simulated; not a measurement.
{"formula": "GaNpO4(OH)2", "space_group": "P-1", "property": "Bader charges", "method": {"name": "r²SCAN, with Bader's analysis of the density", "program": "our DFT code", "known_error": "In our tests on over 100 crystals, our DFT code's and VASP's mean charges of an element differed by 0.01 e in the median, and by about 0.3 e at most, in perchlorates, where our DFT code's match a calculation with all the electrons."}, "notes": ["Sites are numbered by element in the order of the structure's list, and are given only where an element's atoms differ by 0.05 e or more.", "A Bader charge is not an oxidation state: in a salt it's usually smaller, and in an alloy it also counts how the atoms share the space.", "Our own script averages the atoms' charges, and gives any maximum of the density on a bond between two like atoms of a non-metal or metalloid to those atoms.", "The values leave out spin–orbit coupling.", "The remaining notes are on the crystal's structure and ground state.", "Where empty 5f levels set the gap, that in r²SCAN can be far narrower than a hybrid functional's, and we haven't tested it against measurement.", "With spin–orbit coupling a gap in r²SCAN is usually too narrow, so it needn't be nearer the real one than the gap without."], "structure": {"cell": {"a": 4.95, "b": 5.015, "c": 5.457, "alpha": 62.92, "beta": 89.58, "gamma": 64.39}, "sites": [["Ga", "1a", 0, 0, 0], ["Np", "1f", 0.5, 0, 0.5], ["O", "2i", 0.0753, 0.544, 0.2281], ["O", "2i", 0.2577, 0.8593, 0.7449], ["O", "2i", 0.372, 0.8802, 0.2554], ["H", "2i", 0.111, 0.4718, 0.7901]], "relaxed_in": "r²SCAN", "starting_structure": "a calculated one from the Alexandria database"}, "values": {"mean_charges_e": {"Ga": 2.07, "Np": 3.0, "O": -1.05, "H": 0.61}, "charges_of_unlike_sites_e": {"O1": -1.22, "O2": -0.96, "O3": -0.97}, "mean_basin_volumes_Å3": {"Ga": 7.0, "Np": 13.5, "O": 13.5, "H": 2.2}}, "ground_state": {"method": "r²SCAN", "program": "our DFT code", "energy_above_hull_meV_per_atom": 84, "magnetic_order": "none"}, "run_times": {"this_property": ["Our DFT code, r²SCAN single point with Bader charges (10 atoms, 392 k-points): 13 s on 16 vCPUs (Intel Xeon)."]}}